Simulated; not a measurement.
{"formula": "C12H24N2O6S2V", "space_group": "P1", "property": "magnetic ground state among collinear orders", "method": {"name": "r²SCAN+rVV10", "program": "dft", "known_error": "On insulators without a U in our tests, it told rightly whether a magnet has a net moment or is an antiferromagnet in 124 of 135, missed measured ordered moments by 0.4 μB on average, and gave an order to 9 of 22 that really have none. Its competing phases and elements may have used any of our builds. Put on one zero, their energies agreed within 0.13 meV per atom in nine of ten, but about one magnetic run in fifty ended in another state."}, "notes": ["The moments are spins alone, and a site's is that within a sphere whose radius is about 0.4 of its atom's shortest bond.", "A label such as O6 counts that element's sites, in the structure's order.", "Without a U, the gap in r²SCAN+rVV10 of a compound with moments on an open d shell can be several times too narrow."], "caution": "Some of these results are doubtful; see the notes after them.", "structure": {"cell": {"a": 6.563, "b": 7.524, "c": 8.861, "alpha": 77.9, "beta": 77.37, "gamma": 79.05}, "sites": [["N", "1a", 0.0049, -0.0081, -0.0032], ["N", "1a", -0.0009, 0.1191, 0.2735], ["H", "1a", 0.0563, 0.8269, 0.7195], ["H", "1a", 0.0304, 0.8334, 0.2965], ["H", "1a", 0.055, 0.0267, 0.8777], ["H", "1a", 0.1295, 0.482, 0.388], ["H", "1a", 0.2657, 0.9098, 0.3013], ["H", "1a", 0.2828, 0.8123, 0.0467], ["H", "1a", 0.2953, 0.0516, 0.0157], ["H", "1a", 0.2852, 0.1935, 0.2945], ["H", "1a", 0.2805, 0.4013, 0.7156], ["H", "1a", 0.4337, 0.3913, 0.5217], ["H", "1a", 0.5185, 0.246, 0.6891], ["H", "1a", 0.4463, 0.7677, 0.7489], ["H", "1a", 0.473, 0.437, 0.1668], ["H", "1a", 0.4913, 0.6907, 0.5667], ["H", "1a", 0.6022, 0.5497, 0.7277], ["H", "1a", 0.6458, 0.5203, 0.2175], ["H", "1a", 0.6422, 0.7546, 0.943], ["H", "1a", 0.6933, 0.9795, 0.8573], ["H", "1a", 0.8743, 0.4523, 0.3803], ["H", "1a", 0.8928, 0.1702, 0.5862], ["H", "1a", 0.9658, 0.6139, 0.7972], ["H", "1a", 0.8955, 0.0969, 0.3766], ["H", "1a", 0.9354, 0.3618, 0.6512], ["H", "1a", 0.9792, 0.7082, 0.0563], ["V", "1a", 0.7987, 0.2263, 0.0712], ["C", "1a", 0.0025, 0.2691, 0.5672], ["C", "1a", 0.0291, 0.3774, 0.4002], ["C", "1a", 0.1272, 0.2592, 0.2736], ["C", "1a", 0.1276, 0.9415, 0.2447], ["C", "1a", 0.1516, 0.3852, 0.1144], ["C", "1a", 0.1952, 0.9457, 0.0698], ["C", "1a", 0.3811, 0.3124, 0.6373], ["C", "1a", 0.5603, 0.6902, 0.6681], ["C", "1a", 0.7046, 0.8637, 0.1757], ["C", "1a", 0.7678, 0.8392, 0.8968], ["C", "1a", 0.8777, 0.8397, 0.0326], ["C", "1a", 0.9147, 0.7606, 0.7604], ["O", "1a", 0.0266, 0.3805, 0.0233], ["O", "1a", 0.2835, 0.493, 0.0799], ["O", "1a", 0.61, 0.4009, 0.2085], ["O", "1a", 0.6263, 0.7297, 0.2572], ["O", "1a", 0.6402, 0.0297, 0.1996], ["O", "1a", 0.7076, 0.2876, 0.9116], ["S", "1a", 0.2432, 0.1333, 0.6218], ["S", "1a", 0.7935, 0.7978, 0.5893]], "relaxed_in": "r²SCAN+rVV10", "starting_structure": "a measured one from the Crystallography Open Database"}, "values": {"magnetic_order": "ferromagnetic", "kind_of_order_is_decided_in_this_method": false, "net_moment_μB_per_formula_unit": 1.0, "magnetisation_T": 0.028, "site_moments_μB": {"V": 0.69, "O6": -0.11}, "list_of_orders": [{"order": "spins opposed in none of the V–V pairs at 6.56 Å, none at 7.52 Å and all at 8.86 Å", "energy_meV_per_magnetic_atom": 0.0}, {"order": "parallel spins", "energy_meV_per_magnetic_atom": 0}, {"order": "spins opposed in none of the V–V pairs at 6.56 Å, all at 7.52 Å and none at 8.86 Å", "energy_meV_per_magnetic_atom": 0.0}, {"order": "spins opposed in none of the V–V pairs at 6.56 Å, all at 7.52 Å and all at 8.86 Å", "energy_meV_per_magnetic_atom": 0.0}, {"order": "spins opposed in all of the V–V pairs at 6.56 Å, none at 7.52 Å and all at 8.86 Å", "energy_meV_per_magnetic_atom": 0.1}]}, "ground_state": {"method": "r²SCAN+rVV10", "program": "dft", "energy_above_hull_meV_per_atom": 116}, "notes_on_the_results": {"notes": ["By their coarse meshes of k-points, the list's energies can be several meV off.", "The lowest orders that were compared lie within 1 meV per magnetic atom of each other, so in this method the crystal would order only below about 10 K, if at all, unless other pairs of spins couple more strongly.", "Its volume ends 7% smaller than in the measured structure from which it began. The calculation leaves out thermal and zero-point expansion.", "The magnetic order is undecided, since the lowest states are too close to rank with confidence. One of them has opposed spins and no net moment, and the values are for another.", "This is the lowest state found from nine collinear starts. The list's distances and energies, per V, are from rougher runs with fewer k-points, on the structure relaxed from parallel spins. With the full k-points, and relaxed only where that promised a gain, the best other state lies within 0.1 meV per V of it. The list leaves out further states, from +0.1 up.", "Holding a net 3 μB per V in place of 1 costs 4.0 eV with no atom moved, so that wasn't relaxed."]}}